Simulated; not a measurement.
{"material": "amorphous Y₀.₉Si₀.₁O₁.₅₅ on GaSb", "family": "amorphous insulators on silicon, germanium and other cubic channels", "design": {"channel": "GaSb", "host": "Y", "guest": "Si", "share": 0.1, "nitrogen": 0}, "what": "one cell of amorphous Y₀.₉Si₀.₁O₁.₅₅", "formula": "Y36O62Si4", "method": "Quenched from the melt with the learned potential PET-MAD, which also gave the vibrations, and relaxed with its cell in r²SCAN (our DFT code). The gap with vibrations is from one snapshot, so its difference from the gap at rest is noisy. A gap is at Γ. It passes over one filled level for every 20 anions, and up to as many empty ones that are spread over fewer than ten atoms. The optical permittivity is from r²SCAN in VASP.", "check_against_measurements": {"summary": "This method failed its check, against internal photoemission from one group on 12 channels and photoemission from seven groups on silicon. Between channels, a change in the insulator's conduction edge over the channel's valence edge was 0.68 eV off (root mean square), where 0.5 was allowed and predicting no change gives 0.70. A change of insulator was 0.69 eV off for electrons, against 0.64, and 0.87 for holes, against 0.92. Without silica, both were about twice as far off as predicting no change. Against internal photoemission, the conduction edges of insulators other than silica lay 0.5 eV too low on silicon, on average, and 0.5 eV too high on germanium. Barriers for holes were 0.7 eV too high on average, and Al₂O₃'s and HfO₂'s on silicon 0.9 to 2.3 eV too high. Nine of the alloy channels weren't compared, SiGe among them. The channel's gap, which the barrier for electrons subtracts, is unchecked, as are the density, the permittivity and the bonds.", "properties": {}}, "caveats": ["By our own rule, a cell is partly crystallised if its cations' strongest Bragg peak is over half a perfect crystal's. Glassy ones have 0.15 to 0.4 of it, and some lie between.", "The hybrid's gaps of these glasses can miss those of real films by about 2 eV either way. Silica's is 9.9 eV against a measured 8.9 (Afanas'ev and Stesmans, 2000)."], "quench_ps": 13.8, "partly_crystallised": false, "density_g_cm3": 4.762, "optical_permittivity_zz": 3.613, "gap_ev": {"r2scan": 4.199, "hse06": 5.219, "dielectric_dependent_pbe0": 6.201, "dielectric_dependent_pbe0_with_vibrations": 6.065}, "cations": {"Si": {"anions_around": 4.0, "median_bond_angstrom": 1.634}, "Y": {"anions_around": 6.417, "median_bond_angstrom": 2.29}}, "largest_force_left_ev_angstrom": 0.043, "structure_from_learned_potential": {"lattice_angstrom": [[11.474, 0.0, 0.0], [0.0, 11.474, 0.0], [0.0, 0.0, 11.474]], "sites_fractional": [["O", 0.5537, 0.7914, 0.6057], ["O", 0.7589, 0.318, 0.5512], ["Y", 0.225, 0.1013, 0.4604], ["O", 0.1725, 0.8987, 0.1527], ["Y", 0.3964, 0.4158, 0.758], ["Y", 0.202, 0.8246, 0.9517], ["O", 0.5481, 0.3081, 0.3798], ["Y", 0.0907, 0.2298, 0.1972], ["O", 0.726, 0.8998, 0.0796], ["O", 0.749, 0.3971, 0.8183], ["Y", 0.6071, 0.5411, 0.1977], ["O", 0.9476, 0.1916, 0.0895], ["Y", 0.1115, 0.6336, 0.7299], ["O", 0.4956, 0.5692, 0.8218], ["O", 0.3381, 0.7134, 0.423], ["Y", 0.3698, 0.3282, 0.263], ["Y", 0.8458, 0.7968, 0.8739], ["Y", 0.8636, 0.48, 0.6932], ["O", 0.4712, 0.9733, 0.7806], ["Y", 0.8192, 0.06, 0.1028], ["O", 0.7858, 0.5719, 0.5424], ["Y", 0.6448, 0.0065, 0.8889], ["Y", 0.122, 0.3191, 0.7486], ["Si", 0.478, 0.2813, 0.5023], ["O", 0.3482, 0.4696, 0.3957], ["O", 0.5335, 0.5968, 0.3896], ["O", 0.3461, 0.2285, 0.0268], ["O", 0.2278, 0.4795, 0.6733], ["O", 0.4752, 0.4097, 0.1363], ["O", 0.131, 0.5604, 0.3752], ["Y", 0.6792, 0.5609, 0.9124], ["O", 0.0359, 0.7398, 0.881], ["O", 0.1185, 0.9763, 0.5657], ["Y", 0.5551, 0.8169, 0.0751], ["O", 0.099, 0.8415, 0.356], ["O", 0.9399, 0.2408, 0.7405], ["O", 0.7617, 0.4886, 0.3098], ["O", 0.9827, 0.3135, 0.3243], ["O", 0.187, 0.6524, 0.0575], ["O", 0.5152, 0.2747, 0.8411], ["Y", 0.5179, 0.823, 0.3656], ["Y", 0.8317, 0.3503, 0.2008], ["Y", 0.4654, 0.7605, 0.787], ["Si", 0.3937, 0.5975, 0.3639], ["O", 0.9821, 0.6578, 0.214], ["O", 0.9466, 0.4191, 0.0686], ["O", 0.6346, 0.8111, 0.8764], ["Y", 0.945, 0.2648, 0.5035], ["O", 0.5086, 0.0668, 0.0155], ["Y", 0.8233, 0.7706, 0.2028], ["Y", 0.3709, 0.5809, 0.0309], ["O", 0.7317, 0.1798, 0.9651], ["O", 0.1253, 0.2465, 0.5489], ["O", 0.3719, 0.6195, 0.2246], ["O", 0.2564, 0.0034, 0.9558], ["O", 0.8437, 0.7679, 0.414], ["O", 0.3842, 0.7677, 0.9662], ["O", 0.786, 0.6451, 0.7642], ["Y", 0.6588, 0.4626, 0.4659], ["Y", 0.9516, 0.6006, 0.42], ["O", 0.5134, 0.3838, 0.597], ["O", 0.9986, 0.4511, 0.5567], ["O", 0.4462, 0.9004, 0.2136], ["Si", 0.0753, 0.9362, 0.2498], ["O", 0.3435, 0.2617, 0.4724], ["O", 0.6361, 0.7385, 0.237], ["Y", 0.7397, 0.7458, 0.596], ["O", 0.8681, 0.0836, 0.5065], ["Y", 0.1876, 0.4269, 0.4949], ["Y", 0.1738, 0.6906, 0.2476], ["O", 0.5583, 0.6278, 0.0437], ["Y", 0.0018, 0.5884, 0.0241], ["O", 0.8645, 0.8708, 0.6633], ["O", 0.2938, 0.2469, 0.7462], ["O", 0.2808, 0.1596, 0.261], ["O", 0.2628, 0.7596, 0.7363], ["Y", 0.8802, 0.0544, 0.7162], ["O", 0.1284, 0.2769, 0.9438], ["O", 0.0113, 0.485, 0.8206], ["Y", 0.2294, 0.8224, 0.5518], ["O", 0.546, 0.1699, 0.5559], ["Y", 0.5683, 0.2693, 0.0236], ["O", 0.6974, 0.4172, 0.0669], ["O", 0.2166, 0.3726, 0.1404], ["O", 0.3591, 0.9622, 0.5006], ["O", 0.6272, 0.9622, 0.4341], ["O", 0.7418, 0.1757, 0.241], ["Y", 0.5217, 0.9836, 0.6001], ["Y", 0.6566, 0.2634, 0.7136], ["Y", 0.9599, 0.902, 0.491], ["Y", 0.3684, 0.117, 0.8584], ["O", 0.8531, 0.9875, 0.8897], ["Si", 0.2449, 0.3282, 0.0062], ["O", 0.0848, 0.0631, 0.3127], ["O", 0.0558, 0.7159, 0.5684], ["O", 0.2961, 0.4354, 0.9276], ["O", 0.9416, 0.9282, 0.2009], ["Y", 0.8968, 0.2983, 0.9326], ["Y", 0.3418, 0.0326, 0.1264], ["O", 0.8233, 0.6685, 0.0189], ["Y", 0.6985, 0.1317, 0.4182], ["O", 0.6928, 0.0776, 0.7143]]}, "structure_after_r2scan": {"lattice_angstrom": [[11.554, 0.145, -0.081], [0.145, 11.441, -0.101], [-0.081, -0.101, 11.36]], "sites_fractional": [["O", 0.5516, 0.789, 0.6098], ["O", 0.7596, 0.3073, 0.5464], ["Y", 0.2291, 0.0996, 0.4565], ["O", 0.1698, 0.9155, 0.1471], ["Y", 0.3946, 0.4159, 0.7568], ["Y", 0.201, 0.8276, 0.953], ["O", 0.5445, 0.3079, 0.3732], ["Y", 0.0889, 0.239, 0.1985], ["O", 0.7224, 0.9057, 0.0881], ["O", 0.7527, 0.3955, 0.8166], ["Y", 0.6026, 0.545, 0.2007], ["O", 0.9498, 0.1918, 0.089], ["Y", 0.1169, 0.6364, 0.7328], ["O", 0.4928, 0.5676, 0.8263], ["O", 0.3354, 0.7114, 0.4315], ["Y", 0.3686, 0.3291, 0.2574], ["Y", 0.8454, 0.7935, 0.8692], ["Y", 0.8638, 0.4805, 0.6925], ["O", 0.4728, 0.9733, 0.7828], ["Y", 0.8257, 0.0579, 0.1015], ["O", 0.7829, 0.5663, 0.5379], ["Y", 0.6442, 0.0076, 0.8931], ["Y", 0.1216, 0.3214, 0.7421], ["Si", 0.4793, 0.279, 0.4969], ["O", 0.3426, 0.4718, 0.3904], ["O", 0.5322, 0.5932, 0.3952], ["O", 0.3426, 0.2338, 0.0274], ["O", 0.2276, 0.4798, 0.6703], ["O", 0.4695, 0.4166, 0.1333], ["O", 0.1193, 0.557, 0.3754], ["Y", 0.6804, 0.5619, 0.915], ["O", 0.0347, 0.7404, 0.8824], ["O", 0.128, 0.9795, 0.5669], ["Y", 0.5548, 0.8216, 0.0807], ["O", 0.1065, 0.8481, 0.3516], ["O", 0.9445, 0.2346, 0.7354], ["O", 0.7613, 0.4854, 0.3091], ["O", 0.9774, 0.328, 0.3243], ["O", 0.1868, 0.6556, 0.0598], ["O", 0.515, 0.2748, 0.8382], ["Y", 0.5077, 0.8261, 0.3706], ["Y", 0.8246, 0.3439, 0.1931], ["Y", 0.4683, 0.7616, 0.7929], ["Si", 0.3935, 0.5979, 0.367], ["O", 0.9789, 0.6534, 0.2102], ["O", 0.9385, 0.4199, 0.0644], ["O", 0.6341, 0.8131, 0.8831], ["Y", 0.948, 0.2544, 0.5001], ["O", 0.5066, 0.0717, 0.0164], ["Y", 0.8217, 0.7728, 0.2051], ["Y", 0.3717, 0.5859, 0.0309], ["O", 0.7315, 0.1832, 0.9699], ["O", 0.1283, 0.2455, 0.5426], ["O", 0.3757, 0.628, 0.2276], ["O", 0.2562, 0.0059, 0.9483], ["O", 0.8543, 0.7552, 0.4123], ["O", 0.3848, 0.7744, 0.9735], ["O", 0.7796, 0.6451, 0.7598], ["Y", 0.6575, 0.4545, 0.4657], ["Y", 0.9331, 0.5691, 0.3963], ["O", 0.5151, 0.3808, 0.5956], ["O", 0.997, 0.4442, 0.5572], ["O", 0.4438, 0.9086, 0.2168], ["Si", 0.0752, 0.9443, 0.249], ["O", 0.345, 0.2618, 0.4694], ["O", 0.6352, 0.7409, 0.2438], ["Y", 0.7377, 0.7456, 0.5837], ["O", 0.874, 0.0729, 0.5105], ["Y", 0.1851, 0.4259, 0.491], ["Y", 0.1668, 0.6859, 0.2539], ["O", 0.5592, 0.6323, 0.0456], ["Y", 0.0031, 0.5866, 0.0211], ["O", 0.8636, 0.8631, 0.6646], ["O", 0.2937, 0.2488, 0.7443], ["O", 0.275, 0.1641, 0.2582], ["O", 0.2666, 0.7596, 0.7503], ["Y", 0.8789, 0.0484, 0.7157], ["O", 0.1258, 0.2818, 0.9406], ["O", 0.0125, 0.4871, 0.8188], ["Y", 0.2427, 0.8273, 0.5665], ["O", 0.5497, 0.1663, 0.5482], ["Y", 0.5651, 0.2725, 0.0224], ["O", 0.6898, 0.4199, 0.0681], ["O", 0.2104, 0.3806, 0.1399], ["O", 0.3697, 0.9612, 0.498], ["O", 0.6373, 0.9469, 0.443], ["O", 0.752, 0.1711, 0.2485], ["Y", 0.529, 0.9833, 0.6048], ["Y", 0.6567, 0.2639, 0.712], ["Y", 0.9741, 0.8831, 0.4986], ["Y", 0.3673, 0.1183, 0.8579], ["O", 0.8507, 0.9854, 0.8931], ["Si", 0.2404, 0.3347, 0.0048], ["O", 0.0799, 0.073, 0.3133], ["O", 0.0768, 0.7309, 0.5781], ["O", 0.2912, 0.4396, 0.9262], ["O", 0.9422, 0.927, 0.2022], ["Y", 0.9036, 0.2937, 0.9282], ["Y", 0.337, 0.0354, 0.1235], ["O", 0.8235, 0.6689, 0.0162], ["Y", 0.7066, 0.1187, 0.4224], ["O", 0.692, 0.076, 0.7149]]}, "run_times": ["r²SCAN and HSE06 on the channel's crystal in our DFT code (8 atoms): 64 s on 16 vCPUs (AMD EPYC).", "melt, quench and vibrations of the glass with PET-MAD, 6 runs (102 atoms): 940 to 2,115 s each on 4 vCPUs (AMD EPYC, Intel Xeon).", "r²SCAN relaxation of the glass in our DFT code, 6 runs (102 atoms): 167 to 469 s each on 16 vCPUs (AMD EPYC, Intel Xeon).", "levels of the glass in our DFT code, once with HSE06 and twice with dielectric-dependent PBE0, 6 runs (102 atoms): 212 to 444 s each on 16 vCPUs (AMD EPYC, Intel Xeon).", "melt and quench of the insulator on the channel with PET-MAD, 10 runs (253 atoms): 1,223 to 1,869 s each on 16 vCPUs (AMD EPYC).", "r²SCAN relaxation of the stack in our DFT code, 10 runs (253 atoms): 307 to 991 s each on 16 vCPUs (AMD EPYC, Intel Xeon)."]}